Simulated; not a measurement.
{"formula": "Cs4Bi2CuCl12", "space_group": "C2/m", "property": "effective masses", "method": {"name": "r²SCAN+rVV10 without spin–orbit coupling or phonons, as the bare bands' conductivity masses, averaged over each edge's carriers at 300 K", "program": "The DFT code and BoltzTraP2 26.3.1"}, "notes": ["A carrier's mass is the harmonic mean over directions.", "The distance to the next band is the least at one k-point, among the states within 0.1 eV of the edge.", "The masses are averaged over magnetic domains.", "The moments are held in their order, which a real crystal may have lost at 300 K. Another order, even of nearly the same energy, can halve or double a heavy mass.", "The calculated cell is nearly 4 copies of a smaller one. That folds the bands, so the next band can be the same one, brought from another wavevector.", "The remaining notes are on the crystal's structure and ground state.", "r²SCAN binds monovalent Cu in halides too weakly against divalent Cu and the metal, by 0.3 to 0.5 eV for each Cu atom in our tests against measurement. So it makes the real CuCl, CuBr and CuI unstable, and halides with less Cu too stable.", "Without a U, the gap in r²SCAN+rVV10 of a compound with moments on an open d shell can be several times too narrow.", "r²SCAN+rVV10 can choose the wrong magnetic order, or give one to a crystal that really has none."], "caution": "Some of these results are doubtful; see the notes after them.", "values": {"electron_mass_mₑ": 4.1, "electron_masses_by_direction_mₑ": {"along b": 2.2, "at 2° from [101]": 4.0, "at 2° from [10−1]": 43}, "electron_density_of_states_mass_mₑ": 3.7, "effective_density_of_conduction_states_at_300_K_per_cm3": 1.8e+20, "distance_to_the_next_conduction_band_of_its_spin_eV": 2.65, "hole_mass_mₑ": 2.5, "hole_masses_by_direction_mₑ": {"at 10° from a": 1.3, "along b": 3.4, "at 10° from the normal to the ab plane": 7.9}, "hole_density_of_states_mass_mₑ": 3.1, "effective_density_of_valence_states_at_300_K_per_cm3": 1.4e+20, "distance_to_the_next_valence_band_of_its_spin_eV": 0.0}, "structure": {"cell": {"a": 13.063, "b": 7.296, "c": 13.066, "beta": 111.95}, "sites": [["Cs", "4i", 0.1231, 0, 0.3768], ["Cs", "4i", 0.3739, 0, 0.1268], ["Bi", "4i", 0.2504, 0, 0.7449], ["Cu", "2a", 0, 0, 0], ["Cl", "4i", 0.1272, 0, 0.8747], ["Cl", "4i", 0.375, 0, 0.6265], ["Cl", "8j", 0.1111, 0.2249, 0.1119], ["Cl", "8j", 0.1274, 0.2515, 0.625]], "relaxed_in": "r²SCAN+rVV10", "starting_structure": "a guess, made by putting other elements into another crystal's structure, and relaxing or resizing it with learned potentials"}, "ground_state": {"method": "r²SCAN+rVV10", "program": "dft", "energy_above_hull_meV_per_atom": 1, "magnetic_order": "antiferromagnetic"}, "notes_on_the_results": {"notes": ["The gap of these bands, 0.67 eV, is well under HSE06's, 1.93, but HSE06 can overstate the gaps of such compounds, so either may be the nearer.", "The remaining notes are on the crystal's structure and ground state.", "The ground state's band edges weren't searched for again with spin–orbit coupling, so its gap with that may be too wide."], "on_the_method": {"known_error": "We have no test on magnets or on bands as narrow as its electrons', whose masses depend strongly on the functional, and whose real carriers often hop as small polarons."}}, "run_times": {"this_property": ["r²SCAN+rVV10 single point with band energies, 8 runs (38 atoms, 32 k-points, spin-polarised): from 1.9 min to 6.6 min (both of those: bands at 160 k-points) on 16 vCPUs, summing to 33 min.", "BoltzTraP2, band interpolation and Boltzmann transport (38 atoms, 8 bands, 491 irreducible k-points): 3 s on 4 vCPUs (Intel Xeon).", "Together these used 8.9 vCPU-hours."]}}